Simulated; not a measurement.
{"step": "MoCp(CO)2(NO)* + O* → Mo(cyclo[CCHCHCHCH])(CO)2(NO)* + OH*", "abbreviations": {"Cp": "cyclopentadienyl, C5H5"}, "face": "Mo(110)", "about": "Part of a network of reactions for the thermal atomic layer deposition of Mo on itself. The slab was cut from the crystal at rev-vdW-DF2's lattice (a = 3.149 Å), and is 6.7 Å thick, with its lowest 50% of atoms held. In rev-vdW-DF2's tests of this slab with Cl, CO and an adatom, a finer k-mesh than the energies' moved an energy of adsorption by up to 0.03 eV (1.5%), a wider cell (where the site was the same) by 0.02 eV (0.8%), and more held layers by 0.02 eV (0.9%), where the percentages are of those energies' mean size. ", "method": "Plane-wave PAW DFT in our DFT code. rev-vdW-DF2 made the structures and vibrations, from starts that learned potentials proposed, and r²SCAN+rVV10, optB88-vdW and RPBE are single points on those structures. optB88-vdW is close kin to rev-vdW-DF2, so their agreement shows little, and RPBE has no dispersion, so it binds large fragments too weakly. A star marks what is adsorbed. Each fragment is alone in its cell on a clean face, where a film that grows is crowded and rough. Energies are electronic, with no zero-point energy unless they say so. The slab is Mo100, with its lowest 50 atoms held, in a cell of 1.75 nm² by 25 Å, with a dipole correction. Its k-mesh is 2×2 shifted for structures and 3×3 for energies, which are extrapolated from a Gaussian smearing of 0.2 eV. Each energy had a search for lower electronic states. rev-vdW-DF2's also tested for a magnet, and the other methods have spin only where it found one. Wavenumbers are with the slab held still, so by the reduced mass the stretch of a bond to one of its atoms is too low, by up to about half where that atom is much the lighter. Reactants and products are each at their lowest found, and apart, from runs that aren't among those timed here. For a metal complex that any cycle doses, a whole silane, H2, O2, O3 and N2O, that is only among the forms in which it lands from the gas. Atoms count as bonded within 1.22 times the sum of their covalent radii plus 0.1 Å, and hollows of different stacking aren't told apart.", "search": "The learned potential PET-MAD began 18 scans and 40 guesses with the bonds half made, and refined the lowest, which it also tried at 24 other places. Another learned potential climbed from 32 copies of the lowest tops. DFT tried 4 of the lowest paths, and a lower one may exist. Moves between sites and conformers are taken to be faster than the step. One calculator jumped between all these structures, which is the likely cause of any warning on its trajectory's energy.", "known_errors": ["Against 15 barriers of small molecules on Ru, Rh, Ir and NiAl, derived from measurements (three are those of functionals that match molecular beams, one of them RPBE), the mean absolute error was 0.41 eV (46% of the mean size) in rev-vdW-DF2, 0.50 (55%) in r²SCAN+rVV10, 0.35 (39%) in optB88-vdW and 0.16 (18%) in RPBE. On average rev-vdW-DF2 put the 7 from the gas 0.56 eV (77%) too low, the 5 splittings on the surface 0.29 eV (31%) too low and the 3 recombinations 0.28 eV (22%) too high. In rev-vdW-DF2, 29 differences between them of over 0.2 eV (0.87 on average) were 58% off, and 86% had the right sign. So rev-vdW-DF2 missed our pass mark (0.2 eV and 25%, with differences under 50% off and 85% right in sign). RPBE met it. Trends between faces are barely tested. No measured case had a halogen, a precursor or a large ligand, or was on Mo or a silicide.", "In all 26 whole reactions that were checked against tabulated enthalpies (of metal halides, carbonyls and RuO₄), all four methods put the way from the gaseous precursor to the film too far uphill, by a mean 1.6 to 1.9 eV a molecule (47% to 57% of the mean size). Their spread doesn't show this error, and how it's shared among the steps is unknown.", "A random 162 steps were searched again on PET-MAD alone, about three times as hard and from another seed. In rev-vdW-DF2 its top was over 0.1 eV lower (about 14% of a typical barrier) in 24, and that much higher in 11. Only 10 of the lower ones were converged saddles that lead to the products, and those were at most 0.5 eV lower.", "As a test of the program alone, VASP made r²SCAN+rVV10 single points on the same structures for 1099 steps of smaller fragments without spin. Its barriers differed from our DFT code's by a mean 0.004 eV (0.6% of their mean size), and by at most 0.03."], "outcome": "The top is a saddle that was converged on DFT's forces, with a negative curvature along its mode. DFT relaxations from its two sides gave the structures before and after it. Those could stop at 0.05 eV/Å, so either may be a shelf and no true minimum.", "top_above_the_reactants_eV": {"rev-vdW-DF2": 2.59, "r²SCAN+rVV10": 2.7, "optB88-vdW": 2.6, "RPBE": 2.67, "range": "0.11 eV, 4% of their mean size (0.11 eV without RPBE)"}, "reaction_energy_eV": {"rev-vdW-DF2": 0.88, "r²SCAN+rVV10": 0.81, "optB88-vdW": 1.01, "RPBE": 1.5, "range": "0.69 eV, 66% of their mean size (0.20 eV without RPBE)", "signs": "agree"}, "rates": {"about": "By transition-state theory, at kT/h over the highest in free energy of the top and the two sides, with no tunnelling, diffusion or count of equivalent paths. Where two fragments meet, a constant is per site, and is to be multiplied by both coverages. The adsorbate's atoms vibrate harmonically on a rigid slab, with imaginary modes and those under 50 cm⁻¹ raised to that, which understates the entropy of what is loosely bound.", "°C": [200, 300, 400], "forward": {"rev-vdW-DF2_zero_point_change_to_the_top_eV": -0.15, "rev-vdW-DF2_prefactor_over_the_top_at_300_°C_per_s": "1.5e+13", "log10_rate_constant_per_s": {"rev-vdW-DF2": [-12.9, -8.3, -5.0], "r²SCAN+rVV10": [-14.1, -9.2, -5.8], "optB88-vdW": [-13.0, -8.4, -5.1], "RPBE": [-13.8, -9.0, -5.7], "range": [1.2, 0.9, 0.8], "range_without_RPBE": [1.2, 0.9, 0.8]}}, "backward": {"rev-vdW-DF2_zero_point_change_to_the_top_eV": -0.01, "rev-vdW-DF2_prefactor_over_the_top_at_300_°C_per_s": "3.0e+13", "log10_rate_constant_per_s": {"rev-vdW-DF2": [-4.7, -1.5, 0.7], "r²SCAN+rVV10": [-6.5, -3.0, -0.6], "optB88-vdW": [-3.3, -0.4, 1.6], "RPBE": [1.0, 3.2, 4.7], "range": [7.5, 6.2, 5.3], "range_without_RPBE": [3.2, 2.6, 2.2]}}}, "in_rev-vdW-DF2": {"apart": {"MoCp(CO)2(NO)*": "Mo to 3 Mo; C to 3 Mo (×2); O to 2 Mo (×2); O to 1 Mo; N to 3 Mo", "O*": "O to 3 Mo", "Mo(cyclo[CCHCHCHCH])(CO)2(NO)*": "Mo to 3 Mo; C to 2 Mo (×4); C to 1 Mo; C to 3 Mo (×2); O to 2 Mo; N to 3 Mo; O to 1 Mo", "OH*": "O to 3 Mo"}, "along_the_path": {"before": {"eV_against_the_top_on_the_structures_mesh": -1.11, "parting_C10–H11_Å": 1.09, "forming_H11–O18_Å": 2.58, "bonded": "Mo to 3 Mo; C to 3 Mo; O to 2 Mo (×2); N to 3 Mo; O to 3 Mo"}, "top": {"eV_against_the_top_on_the_structures_mesh": 0.0, "parting_C10–H11_Å": 1.42, "forming_H11–O18_Å": 1.19, "bonded": "Mo to 3 Mo; C to 1 Mo; H to 1 Mo; C to 3 Mo; O to 2 Mo (×2); N to 3 Mo; O to 3 Mo"}, "after": {"eV_against_the_top_on_the_structures_mesh": -3.73, "parting_C10–H11_Å": 2.68, "forming_H11–O18_Å": 0.97, "bonded": "Mo to 3 Mo; C to 1 Mo; C to 3 Mo; O to 2 Mo; N to 3 Mo; O to 3 Mo (×2)"}}, "at_the_top": {"bonds_to_the_slab_Å": {"Mo1–Mo(s)": [2.84, 2.91, 3.02], "C10–Mo(s)": [2.4], "H11–Mo(s)": [2.08], "C14–Mo(s)": [2.22, 2.26, 2.31], "O15–Mo(s)": [2.11, 2.3], "N16–Mo(s)": [2.1, 2.12, 2.36], "O17–Mo(s)": [2.07, 2.22], "O18–Mo(s)": [2.04, 2.08, 2.36]}, "own_bonds_Å": {"Mo1–C2": 2.36, "Mo1–C4": 2.32, "C2–C4": 1.42, "Mo1–C6": 2.33, "C4–C6": 1.44, "Mo1–C8": 2.36, "C6–C8": 1.41, "Mo1–C10": 2.38, "C2–C10": 1.45, "C8–C10": 1.45, "Mo1–C12": 2.0, "C12–O13": 1.15, "Mo1–C14": 2.04, "C14–O15": 1.36, "Mo1–N16": 2.03, "N16–O17": 1.5, "H11–O18": 1.19}, "bader_charge_e": -3.25, "bader_charges_e": {"Mo1": 1.27, "C2": -0.13, "C4": -0.14, "C6": -0.13, "C8": -0.14, "C10": -0.48, "C12": 0.88, "O13": -1.1, "C14": -0.27, "O15": -1.07, "N16": -0.83, "O17": -0.72, "O18": -1.13}, "work_function_eV": {"clean": 4.84, "with_it": 4.41}, "d_band_centre_of_the_bonded_atoms_when_clean_eV": -0.2, "largest_move_of_a_slab_atom_Å": 0.2, "wavenumbers_cm-1": "1095i 62 66 75 88 129 152 164 177 209 264 291 304 313 327 337 345 361 386 397 421 432 449 464 490 555 569 581 590 606 627 791 803 825 829 861 882 986 1021 1029 1044 1072 1143 1161 1267 1319 1357 1378 1413 1974 3105 3111 3140 3151", "structure_Å": "Mo1 0.00 0.00 2.42; C2 -1.05 1.98 3.16; H3 -0.73 2.97 2.84; C4 -0.54 1.27 4.28; H5 0.22 1.63 4.98; C6 -1.26 0.03 4.38; H7 -1.14 -0.72 5.16; C8 -2.18 -0.02 3.31; H9 -2.87 -0.84 3.11; C10 -2.07 1.18 2.50; H11 -3.40 1.12 2.01; C12 1.41 -0.86 3.54; O13 2.21 -1.31 4.24; C14 1.69 0.67 1.51; O15 3.04 0.61 1.75; N16 -0.17 -1.73 1.38; O17 0.38 -3.11 1.64; O18 -4.34 0.72 1.40; Mo(s) -1.65 -0.98 0.08; Mo(s) 1.13 -0.87 -0.04; Mo(s) 0.21 1.75 0.10; Mo(s) -2.55 1.68 0.20; Mo(s) 2.88 1.78 -0.01; Mo(s) 3.83 -0.81 0.12; Mo(s) -0.83 -3.55 0.03; Mo(s) 1.94 -3.48 0.11; Mo(s) -4.36 -0.87 0.07; Mo(s) -5.41 1.78 0.02"}}, "notes": ["Whatever has over nine atoms other than H is in a wider cell than the rest. Each energy is taken against its own cell's clean slab.", "Past the top further bonds part, to give Mo(cyclo[CCHCHCHCH])N(CO)2* + OH* + O*, so the path doesn't end at the equation's products, and any backward rate follows only from detailed balance."], "doubts": ["Some of these results are doubtful; see the notes after them."], "notes_on_the_results": {"doubts": ["Mo(cyclo[CCHCHCHCH])(CO)2(NO)* has a ligand that touches its Mo only by another atom than the usual N, which is 3.19 Å away.", "Mo(cyclo[CCHCHCHCH])(CO)2(NO)* has a ring that lies on the slab, and holds its Mo by only one carbon, so it's well on the way to splitting."]}, "run_times": ["a search for a fragment's poses with the learned potential PET-MAD (117 atoms): 1,291 s on 16 vCPUs (AMD EPYC).", "a search for a step's saddles with the learned potential PET-MAD (118 atoms): 2,248 s on 16 vCPUs (AMD EPYC).", "rev-vdW-DF2 search for a saddle and its ends in our DFT code, with the learned potential PET-MAD choosing the steps, 2 runs (118 atoms): 2,421 to 4,107 s each on 16 vCPUs (AMD EPYC).", "rev-vdW-DF2 relaxation of a slab in our DFT code (100 atoms): 112 s on 16 vCPUs (AMD EPYC).", "rev-vdW-DF2 single point on a slab in our DFT code, with a search for lower electronic states, 2 runs (100 atoms): 64 to 610 s each on 16 vCPUs (AMD EPYC).", "r²SCAN+rVV10 single point on a slab in our DFT code, with a search for lower electronic states, 2 runs (100 to 118 atoms): 253 to 427 s each on 16 vCPUs (AMD EPYC).", "optB88-vdW single point on a slab in our DFT code, with a search for lower electronic states, 2 runs (100 to 118 atoms): 78 to 185 s each on 16 vCPUs (AMD EPYC).", "RPBE single point on a slab in our DFT code, with a search for lower electronic states, 2 runs (100 to 118 atoms): 63 to 167 s each on 16 vCPUs (AMD EPYC).", "searches for saddles and their ends with a learned potential, and not DFT (118 atoms): 19 s on one shared H100.", "a run of our DFT code that needed more memory (118 atoms): 895 s on 16 vCPUs (AMD EPYC).", "rev-vdW-DF2 single point on a slab in our DFT code, with a search for lower electronic states (118 atoms): 419 s on 32 vCPUs (Intel Xeon).", "rev-vdW-DF2 force constants of an adsorbate by finite differences in our DFT code, 3 runs (118 atoms): 1,495 to 1,869 s each on 16 vCPUs (AMD EPYC)."]}